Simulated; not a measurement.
{"formula": "CdZn7Se8", "space_group": "F-43m", "property": "elastic stiffness", "method": {"name": "r²SCAN, from the stresses under strains of about 1% with the atoms relaxed, at 0 K", "program": "dft", "known_error": "In our tests of r²SCAN on semiconductors and insulators without moments, the bulk modulus was typically 6% from the measured one (167 crystals), and the shear modulus 4%, mostly too high (57)."}, "notes": ["The constants are the independent ones, in Voigt's notation.", "The first three moduli are a polycrystal's, as Hill's means of Reuss's and Voigt's bounds, and they give the sound speeds and the Debye temperature. The hydrostatic bulk modulus is a single crystal's, in the limit of zero pressure. The minimum conductivity is Cahill's estimate of what vibrations alone would carry in the same solid fully disordered, at high temperature, and isn't the crystal's.", "An elastically stable crystal can still have unstable vibrations.", "The remaining notes are on the crystal's structure and ground state.", "The gap in r²SCAN is typically 20 to 30% too narrow, by our tests."], "values": {"bulk_modulus_GPa": 62.9, "shear_modulus_GPa": 27.1, "young_modulus_GPa": 71.0, "poisson_ratio": 0.31, "elastically_stable": true, "elastic_constants_GPa": {"C11": 85.3, "C12": 51.7, "C44": 37.2}, "density_g_per_cm3": 5.32, "hydrostatic_bulk_modulus_GPa": 62.9, "bulk_modulus_bounds_GPa": [62.9, 62.9], "shear_modulus_bounds_GPa": [25.1, 29.0], "universal_anisotropy_index": 0.79, "bulk_over_shear_modulus": 2.32, "young_moduli_along_x_y_z_GPa": [46.3, 46.3, 46.3], "linear_compressibilities_along_x_y_z_per_TPa": [5.3, 5.3, 5.3], "longitudinal_sound_speed_km_per_s": 4.31, "transverse_sound_speed_km_per_s": 2.26, "mean_sound_speed_km_per_s": 2.52, "debye_temperature_K": 262, "minimum_lattice_thermal_conductivity_W_per_m_K": 0.6}, "structure": {"cell": {"a": 11.452}, "sites": [["Cd", "4a", 0, 0, 0], ["Zn", "4b", 0.5, 0.5, 0.5], ["Zn", "24g", 0.0007, 0.25, 0.25], ["Se", "16e", 0.3749, 0.3749, 0.3749], ["Se", "16e", 0.8692, 0.8692, 0.8692]], "relaxed_in": "r²SCAN", "starting_structure": "an ordered model of a disordered alloy, made by putting other elements into a structure from the Materials Project or the Crystallography Open Database and relaxing it with the learned potential PET-OMat"}, "ground_state": {"method": "r²SCAN", "program": "dft", "energy_above_hull_meV_per_atom": 12, "magnetic_order": "none"}, "run_times": {"this_property": ["r²SCAN relaxation in a fixed cell for the elastic constants, 2 runs (16 atoms, 4×4×4 k-mesh, 4 steps): 26 to 28 s each on 16 vCPUs (AMD EPYC).", "r²SCAN relaxation in a fixed cell for the elastic constants (16 atoms, 4×4×4 k-mesh, 2 steps): 23 s on 4 vCPUs (AMD EPYC).", "Together these used 16 vCPU-minutes."]}}